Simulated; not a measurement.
{"formula": "(NH4)2ReBr6", "space_group": "Fm-3m", "property": "relaxed structure and formation energy", "method": {"name": "r²SCAN+rVV10", "program": "dft", "known_error": "On molecular and organic crystals with hydrogen in our tests, none with a Hubbard U, it put 14 formation energies 0.1 eV per atom below their measured enthalpies, and made volumes 5% too small, on average. Its competing phases and elements may have used any of our builds. Put on one zero, their energies agreed within 0.13 meV per atom in nine of ten, but about one magnetic run in fifty ended in another state."}, "notes": ["The values with spin–orbit coupling rest on a further run, with no atom moved and the spins started along c. All the others leave it out.", "The hull is built from a list of measured and predicted phases of these elements, in the same method. Most of those were relaxed by a learned potential and then loosely by DFT, which in a few left the potential's cell as it was.", "In our tests the cohesive energies of 22 transition metals missed by 0.4 eV per atom on average, and a compound carries its elements' errors in proportion.", "The formation energy leaves out zero-point energy, which matters with so much hydrogen, and in our tests those of compounds rich in N–H bonds lay 0.06 to 0.19 eV per atom below their measured enthalpies.", "The cohesive energy is relative to free atoms, and not to free molecules.", "Our list of phases has no other structure of this formula, so none was compared.", "Its gap is called direct or indirect in the zone of the magnetic cell, which is twice as large as the crystal's primitive cell and folds its bands.", "Without a U, the gap in r²SCAN+rVV10 of a compound with moments on an open d shell can be several times too narrow.", "The magnetic orders were compared without spin–orbit coupling, which is strong on Re, and can change which is lowest.", "r²SCAN+rVV10 can choose the wrong magnetic order, or give one to a crystal that really has none."], "caution": "Some of these results are doubtful; see the notes after them.", "structure": {"cell": {"a": 10.329}, "sites": [["N", "8c", 0.25, 0.25, 0.25], ["H", "32f", 0.3074, 0.3074, 0.3074], ["Re", "4a", 0, 0, 0], ["Br", "24e", 0.2434, 0, 0]], "relaxed_in": "r²SCAN+rVV10", "before_relaxation": {"source": "a measured one from the Crystallography Open Database", "space_group": "Fm-3m", "cell": {"a": 10.392}, "sites": [["N", "8c", 0.25, 0.25, 0.25], ["H", "32f", 0.289, 0.289, 0.289], ["Re", "4a", 0, 0, 0], ["Br", "24e", 0.2412, 0, 0]]}}, "values": {"formation_energy_eV_per_atom": -0.572, "energy_above_hull_meV_per_atom": 0, "cohesive_energy_eV_per_atom": 3.23, "band_gap_eV": 1.54, "gap_is_direct": false, "least_direct_gap_eV": 1.78, "density_g_per_cm3": 4.23, "volume_Å3_per_atom": 16.2, "magnetic_order": "antiferromagnetic", "kind_of_order_is_decided_in_this_method": true, "net_moment_μB_per_formula_unit": 0.0, "formation_energy_with_spin_orbit_eV_per_atom": -0.567, "band_gap_with_spin_orbit_eV": 1.52, "dimensions_of_bonding": 0, "is_polar": false, "nearest_neighbours_Å": {"N–H": 1.03, "Re–Br": 2.51}, "neighbours": {"N": "4 H at 1.03 Å", "H": "1 N at 1.03 Å, facing 3 Br at 2.89 Å (N–H···Br 132°)", "Re": "6 Br at 2.51 Å [ReBr₆ octahedron]", "Br": "1 Re at 2.51 Å"}, "lowest_mixture_of_other_formulas": [{"formula": "NH4Br", "space_group": "P-43m", "share_of_atoms": 0.706, "formation_energy_eV_per_atom": -0.6, "structure_is_from": "the Materials Project"}, {"formula": "ReBr4", "space_group": "P2/c", "share_of_atoms": 0.294, "formation_energy_eV_per_atom": -0.393, "structure_is_by_analogy": true}], "energy_above_that_mixture_meV_per_atom": -33}, "measured": ["Measured at an unlisted temperature: a = 10.392 Å (Mroziński et al., Polish Journal of Chemistry 76, 285, 2002; COD 1535584). The relaxed volume is 1.8% smaller. In the measured cell, the relaxed fractional coordinates put every atom but H within 0.03 Å of its measured place, and every H within 0.34 Å. A measured place of H is often rough, above all where it was found with X-rays, which hardly see H and put it too near the atom that it is bonded to.", "Measured: volume 16.50 Å³/atom (diffraction)."], "notes_on_the_results": {"notes": ["DFT reaches this structure both by itself and after a learned potential has taken the relaxation's first steps. No distortion of lower symmetry was looked for, except any that an order of spins or orbitals brings, so the crystal may be unstable against one.", "The strongest bonds, judged by their lengths, form separate ReBr₆ and NH₄ groups, and the shortest contact between those is H–Br at 2.89 Å. Between atoms other than H it is N–Br at 3.65 Å.", "The formation energy is relative to N₂ molecules, H₂ molecules, hcp Re and solid Br₂.", "The relaxed crystal is itself among the listed phases, one from the Materials Project, and the Materials Project or the COD lists a sample in its space group.", "In its magnetic order, a distortion strains the crystal by up to 0.2%, which is averaged out in the structure that is given."]}, "run_times": {"relaxation_and_ground_state": ["r²SCAN+rVV10 single point, 7 runs: from 5 s (17 atoms, 3×3×3 k-mesh, light settings) to 14 s (34 atoms, 16 k-points, spin-polarised, light settings) on 4 vCPUs (AMD EPYC), summing to 62 s.", "r²SCAN+rVV10 single point (34 atoms, 16 k-points, spin-polarised, light settings): 6 s on 16 vCPUs (AMD EPYC).", "r²SCAN+rVV10 relaxation, 5 runs (spin-polarised): from 6 s (17 atoms, 5×5×5 k-mesh, 2 steps) to 20 s (34 atoms, 108 k-points, 5 steps) on 16 vCPUs (AMD EPYC), summing to 56 s.", "r²SCAN+rVV10 single point with band energies, 4 runs (34 atoms, spin-polarised): from 11 s (18 k-points, bands at 12 k-points) to 23 s (108 k-points, bands at 13 k-points) on 16 vCPUs (AMD EPYC), summing to 70 s.", "r²SCAN+rVV10+SOC single point with band energies (34 atoms, 18 k-points, bands at 12 k-points): 34 s on 16 vCPUs (AMD EPYC).", "Together these used 48 vCPU-minutes."]}}